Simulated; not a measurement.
{"material": "La(001) on Sr-ended SrHfO₃(010) (orthorhombic perovskite structure)", "family": "metal films on oxides and halides", "design": {"metal": "La(001)", "substrate": "SrHfO3(010):Sr"}, "interface": "La(001) on Sr-ended SrHfO₃(010) (orthorhombic perovskite structure)", "metal_structure": "fcc", "model": "A clean film on a clean face, at 0 K. It is strained to a common cell with at least six of its atoms to a layer, and never to a smaller one or a multiple of that, even where the two lattices match, so it usually meets the face at many different sites. The work of adhesion is the work to part them, or twice the metal's surface energy if that is less. The contact angle follows from it by the Young–Dupré equation.", "method": "r²SCAN+rVV10 with PAW at 450 eV, in the DFT code. The learned potential PET-MAD searched for the face's reconstruction and the film's placing, and DFT relaxed the lowest that it found, with the ceramic's lower half held and the film's outer layers rigid. There is no dipole correction. Each material's crystal and surface energy, and an insulator's band edges, were calculated once beforehand, and aren't among this design's timed runs.", "check_against_measurements": {"summary": "The work of adhesion was compared with published wetting, mostly read at second hand (Harding 1970, Ogino 1973, Li 1992, Gladkikh 2015, and others). Nearly all is of liquid drops, whose works were divided by 0.78, the median ratio of the liquids' measured tensions to the calculated surface energies. On 46 pairs, changes were 0.73 J/m² off, against 0.84 for predicting none, but changes of substrate alone were no better than predicting none, and Fe, Co and Ni on silica came out about 1 J/m² too low. So the least change is supported only for a change of metal. A single contact angle, fitted to all pairs, does better, at 0.60. Pairs that reacted in the laboratory were left out, though some are allowed here, such as Ti on MgO. The angle was not scored, and the height and the barrier are unchecked. Three pairs that were found later, on Y₂O₃ and BaTiO₃, were missed by 0.4 to 0.6 J/m², and leave those figures nearly as they are. Only 16 of the listed crystals were compared, so the rest are unchecked, as are films of Sb, Bi and compounds.", "properties": {"work of adhesion": {"bar": "missed, with an error in a change of 0.73 J/m² where at most 0.45 was allowed, and 73% of signs right where 80% were needed", "least_change_taken_as_resolved": "0.8 J/m²"}}, "failed": {"a work of adhesion's change between two substrates": "an error in a change of 0.68 J/m², against a bar of 0.45 and 0.60 for predicting no change"}}, "known_limit": "The work to part is the strained film's, while the metal's surface energy is the unstrained one. The contact angle, the cap on the work of adhesion and any interface energy therefore mix the two, and may be biased where the strain changes the film's area by over 5%, as it does in this cell. The size of that bias wasn't calculated.", "warnings": ["This face's ending names its highest atoms, or an ionic crystal's highest cation, which needn't make up its whole outer plane.", "A barrier below about 1 eV may be no barrier at all, since r²SCAN's Fermi level stops near its own conduction edge, which lies up to 0.8 eV below HSE06's."], "caution": "Some of these results are doubtful; see the notes after them.", "work_of_adhesion_J_per_m2": 1.31, "work_to_part_J_per_m2": 1.31, "work_to_part_before_sides_relax_J_per_m2": 1.57, "work_to_part_by_PET_MAD_J_per_m2": 1.06, "given_back_as_sides_relax_J_per_m2": {"film": 0.2, "ceramic": 0.06}, "contact_angle_degrees": 56, "metal_surface_energy_J_per_m2": 0.84, "ceramic_surface_energy_mean_of_both_faces_J_per_m2": 1.52, "first_layer_above_highest_ceramic_atom_angstrom": 2.61, "first_layer_to_nearest_ceramic_atom": {"La–Sr": {"least_angstrom": 3.72, "mean_angstrom": 3.84, "film_atoms": 9, "film_atoms_near_the_least": 8, "near_means_within_angstrom": 0.35}, "La–O": {"least_angstrom": 2.41, "mean_angstrom": 2.72, "film_atoms": 9, "film_atoms_near_the_least": 8, "near_means_within_angstrom": 0.35}, "La–Hf": {"least_angstrom": 4.43, "mean_angstrom": 4.73, "film_atoms": 9, "film_atoms_near_the_least": 8, "near_means_within_angstrom": 0.35}}, "in_the_top_angstrom_of_a_cell_of_the_bare_face": "2 O and 2 Sr", "area_angstrom2": 133.1, "film_principal_strains": [0.042, 0.0371], "angle_as_laid_between_film_shortest_in_plane_bond_and_face_shortest_repeat_degrees": 0.0, "k_mesh": [2, 2, 1], "electron_barrier_with_HSE06_edges_eV": 0.92, "ceramic_HSE06_gap_on_its_mesh_eV": 5.88, "barrier_range_over_the_middle_atoms_eV": 0.52, "barrier_definition": "The bulk's HSE06 conduction edge, lined up on the electrostatic potential at the slab's middle atoms, less the slab's r²SCAN+rVV10 Fermi level. The range is the span of those atoms' line-ups. That span is between single sites of a thin, relaxed slab, and isn't the mean's error. In 173 test designs the innermost atoms alone moved the mean by at most about 0.25 eV.", "bulk_HSE06_and_r2SCAN_edges_seconds_on_16_CPUs": 79, "crystals": ["SrHfO₃ is indexed in Pnma, with a = 5.781 Å, b = 8.139 Å, c = 5.754 Å, as DFT relaxed it. It started from the Materials Project's entry mp-3378, which PET-MAD relaxed first."], "structure_relaxed_by_PET_MAD": {"cell_angstrom": [[11.507, 0.0, 0.0], [0.0, 11.562, 0.0], [0.0, 0.0, 27.503]], "elements": ["Sr", "Sr", "Sr", "Sr", "Sr", "Sr", "Sr", "Sr", "O", "O", "O", "O", "O", "O", "O", "O", "O", "O", "O", "O", "O", "O", "O", "O", "Hf", "Hf", "Hf", "Hf", "Hf", "Hf", "Hf", "Hf", "O", "O", "O", "O", "O", "O", "O", "O", "Sr", "Sr", "Sr", "Sr", "Sr", "Sr", "Sr", "Sr", "O", "O", "O", "O", "O", "O", "O", "O", "O", "O", "O", "O", "O", "O", "O", "O", "Hf", "Hf", "Hf", "Hf", "Hf", "Hf", "Hf", "Hf", "O", "O", "O", "O", "O", "O", "O", "O", "La", "La", "La", "La", "La", "La", "La", "La", "La", "La", "La", "La", "La", "La", "La", "La", "La", "La", "La", "La", "La", "La", "La", "La", "La", "La", "La", "La", "La", "La", "La", "La", "La", "La", "La", "La"], "positions_angstrom": [[11.452, 5.906, 11.745], [11.456, 0.11, 11.592], [5.698, 5.941, 11.607], [5.688, 0.082, 11.679], [2.929, 8.798, 11.744], [2.923, 2.998, 11.6], [8.699, 8.758, 11.596], [8.694, 3.019, 11.686], [5.482, 8.606, 11.861], [5.481, 2.748, 11.857], [11.239, 8.602, 11.876], [11.207, 2.789, 11.859], [3.169, 11.493, 11.864], [3.162, 5.694, 11.869], [8.894, 11.503, 11.852], [8.895, 5.674, 11.865], [1.64, 7.415, 10.066], [1.609, 1.612, 10.027], [7.366, 7.392, 10.024], [7.391, 1.634, 10.032], [1.265, 10.284, 10.035], [1.239, 4.52, 10.058], [7.01, 10.292, 10.029], [6.996, 4.51, 10.036], [2.864, -0.011, 9.787], [2.849, 5.782, 9.794], [8.606, 0.003, 9.776], [8.614, 5.764, 9.793], [0.032, 8.656, 9.792], [0.005, 2.89, 9.786], [5.761, 8.672, 9.784], [5.776, 2.876, 9.78], [4.497, 7.031, 9.567], [4.496, 1.253, 9.56], [10.252, 7.034, 9.604], [10.253, 1.25, 9.554], [4.13, 9.924, 9.576], [4.13, 4.143, 9.586], [9.899, 9.934, 9.586], [9.873, 4.134, 9.563], [2.909, 8.519, 7.725], [2.909, 2.738, 7.725], [8.663, 8.519, 7.725], [8.663, 2.738, 7.725], [5.721, 11.41, 7.725], [5.721, 5.629, 7.725], [11.475, 11.41, 7.725], [11.475, 5.629, 7.725], [2.471, 5.868, 7.725], [2.471, 0.087, 7.725], [8.225, 5.868, 7.725], [8.225, 0.087, 7.725], [0.405, 8.758, 7.725], [0.405, 2.977, 7.725], [6.159, 8.758, 7.725], [6.159, 2.977, 7.725], [4.238, 10.039, 6.043], [4.238, 4.258, 6.043], [9.992, 10.039, 6.043], [9.992, 4.258, 6.043], [4.392, 7.149, 6.042], [4.392, 1.368, 6.042], [10.146, 7.149, 6.042], [10.146, 1.368, 6.042], [0.056, 8.648, 5.801], [0.056, 2.867, 5.801], [5.81, 8.648, 5.801], [5.81, 2.867, 5.801], [2.821, 11.539, 5.801], [2.821, 5.758, 5.801], [8.574, 11.539, 5.801], [8.574, 5.758, 5.801], [1.328, 10.22, 5.5], [1.328, 4.439, 5.5], [7.082, 10.22, 5.5], [7.082, 4.439, 5.5], [1.549, 7.33, 5.503], [1.549, 1.549, 5.503], [7.303, 7.33, 5.503], [7.303, 1.549, 5.503], [14.573, 5.618, 14.275], [17.2, 2.935, 14.176], [14.411, 11.782, 14.278], [11.576, 5.858, 16.068], [11.479, 2.69, 14.279], [11.316, 8.875, 14.275], [19.933, 5.742, 14.278], [20.204, -0.026, 14.184], [17.458, 8.729, 14.274], [17.038, 6.641, 16.786], [16.954, 3.284, 17.192], [16.892, -0.322, 16.456], [14.283, 8.594, 16.113], [13.584, 3.154, 16.785], [12.36, -0.207, 16.793], [8.888, 7.896, 16.775], [9.006, 3.271, 16.468], [8.982, -0.308, 17.215], [14.898, 5.35, 19.388], [14.898, 1.496, 19.388], [14.898, 9.204, 19.388], [11.062, 5.35, 19.388], [11.062, 1.496, 19.388], [11.062, 9.204, 19.388], [18.734, 5.35, 19.388], [18.734, 1.496, 19.388], [18.734, 9.204, 19.388], [16.816, 7.277, 22.003], [16.816, 3.423, 22.003], [16.816, -0.431, 22.003], [12.98, 7.277, 22.003], [12.98, 3.423, 22.003], [12.98, -0.431, 22.003], [9.145, 7.277, 22.003], [9.145, 3.423, 22.003], [9.145, -0.431, 22.003]]}, "structure_relaxed_by_DFT": {"cell_angstrom": [[11.507, 0.0, 0.0], [0.0, 11.562, 0.0], [0.0, 0.0, 27.503]], "elements": ["Sr", "Sr", "Sr", "Sr", "Sr", "Sr", "Sr", "Sr", "O", "O", "O", "O", "O", "O", "O", "O", "O", "O", "O", "O", "O", "O", "O", "O", "Hf", "Hf", "Hf", "Hf", "Hf", "Hf", "Hf", "Hf", "O", "O", "O", "O", "O", "O", "O", "O", "Sr", "Sr", "Sr", "Sr", "Sr", "Sr", "Sr", "Sr", "O", "O", "O", "O", "O", "O", "O", "O", "O", "O", "O", "O", "O", "O", "O", "O", "Hf", "Hf", "Hf", "Hf", "Hf", "Hf", "Hf", "Hf", "O", "O", "O", "O", "O", "O", "O", "O", "La", "La", "La", "La", "La", "La", "La", "La", "La", "La", "La", "La", "La", "La", "La", "La", "La", "La", "La", "La", "La", "La", "La", "La", "La", "La", "La", "La", "La", "La", "La", "La", "La", "La", "La", "La"], "positions_angstrom": [[11.451, 5.904, 11.736], [11.471, 0.109, 11.617], [5.727, 5.932, 11.636], [5.72, 0.112, 11.647], [2.938, 8.797, 11.726], [2.908, 2.996, 11.627], [8.674, 8.764, 11.619], [8.667, 3.002, 11.658], [5.478, 8.619, 11.841], [5.434, 2.792, 11.834], [11.194, 8.634, 11.846], [11.188, 2.78, 11.84], [3.187, 11.529, 11.841], [3.211, 5.683, 11.844], [8.945, 11.494, 11.832], [8.907, 5.708, 11.844], [1.631, 7.412, 10.054], [1.612, 1.621, 10.006], [7.366, 7.397, 10.005], [7.371, 1.621, 10.021], [1.269, 10.291, 10.019], [1.245, 4.522, 10.047], [7.02, 10.292, 10.01], [7.006, 4.512, 10.02], [2.872, -0.002, 9.795], [2.862, 5.783, 9.807], [8.625, 0.0, 9.79], [8.623, 5.774, 9.799], [0.022, 8.666, 9.803], [0.004, 2.894, 9.798], [5.76, 8.676, 9.795], [5.76, 2.89, 9.794], [4.49, 7.046, 9.542], [4.492, 1.265, 9.522], [10.248, 7.046, 9.557], [10.246, 1.266, 9.521], [4.142, 9.94, 9.542], [4.13, 4.152, 9.53], [9.903, 9.94, 9.532], [9.883, 4.148, 9.536], [2.909, 8.519, 7.725], [2.909, 2.738, 7.725], [8.663, 8.519, 7.725], [8.663, 2.738, 7.725], [5.721, 11.41, 7.725], [5.721, 5.629, 7.725], [11.475, 11.41, 7.725], [11.475, 5.629, 7.725], [2.471, 5.868, 7.725], [2.471, 0.087, 7.725], [8.225, 5.868, 7.725], [8.225, 0.087, 7.725], [0.405, 8.758, 7.725], [0.405, 2.977, 7.725], [6.159, 8.758, 7.725], [6.159, 2.977, 7.725], [4.238, 10.039, 6.043], [4.238, 4.258, 6.043], [9.992, 10.039, 6.043], [9.992, 4.258, 6.043], [4.392, 7.149, 6.042], [4.392, 1.368, 6.042], [10.146, 7.149, 6.042], [10.146, 1.368, 6.042], [0.056, 8.648, 5.801], [0.056, 2.867, 5.801], [5.81, 8.648, 5.801], [5.81, 2.867, 5.801], [2.821, 11.539, 5.801], [2.821, 5.758, 5.801], [8.574, 11.539, 5.801], [8.574, 5.758, 5.801], [1.328, 10.22, 5.5], [1.328, 4.439, 5.5], [7.082, 10.22, 5.5], [7.082, 4.439, 5.5], [1.549, 7.33, 5.503], [1.549, 1.549, 5.503], [7.303, 7.33, 5.503], [7.303, 1.549, 5.503], [14.56, 5.668, 14.261], [17.216, 2.95, 14.223], [14.467, 11.774, 14.257], [11.578, 5.876, 16.085], [11.428, 2.721, 14.268], [11.354, 8.863, 14.256], [19.964, 5.71, 14.265], [20.192, -0.018, 14.226], [17.432, 8.816, 14.256], [17.024, 6.6, 16.765], [16.994, 3.263, 17.29], [16.94, -0.277, 16.749], [14.32, 8.652, 16.099], [13.634, 3.179, 16.756], [12.282, -0.202, 16.764], [8.885, 7.943, 16.748], [8.963, 3.259, 16.755], [8.936, -0.277, 17.299], [14.879, 5.35, 19.399], [14.879, 1.496, 19.399], [14.879, 9.204, 19.399], [11.044, 5.35, 19.399], [11.044, 1.496, 19.399], [11.044, 9.204, 19.399], [18.715, 5.35, 19.399], [18.715, 1.496, 19.399], [18.715, 9.204, 19.399], [16.797, 7.278, 22.014], [16.797, 3.424, 22.014], [16.797, -0.43, 22.014], [12.962, 7.278, 22.014], [12.962, 3.424, 22.014], [12.962, -0.43, 22.014], [9.126, 7.278, 22.014], [9.126, 3.424, 22.014], [9.126, -0.43, 22.014]]}, "notes_on_the_results": {"warnings": ["The first layer's atoms have moved sideways against one another by 1.5 Å in rms, so that layer has turned or rearranged under the rest of the film, and the results are for that structure. In PET-MAD this placing takes 1.06 J/m² to part, against a median of 1.06 for all 16.", "Relaxed from where they part, the two sides would give 1.45 J/m². The work to part is less, since a side lies lower when it's relaxed as it was first made.", "In every placing that PET-MAD tried, some atom left its layer, so this interface is not abrupt."]}, "run_times": ["search of a film's placings with PET-MAD (116 atoms): 195 s on 16 vCPUs (AMD EPYC).", "r²SCAN+rVV10 relaxation of a slab, 5 runs (36 to 116 atoms): 66 to 523 s each on 16 vCPUs (AMD EPYC, Intel Xeon).", "r²SCAN+rVV10 levels of a slab (116 atoms): 199 s on 16 vCPUs (Intel Xeon)."]}